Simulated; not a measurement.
{"material": "amorphous Hf₆₇Sc₂₈Al₅ oxynitride with 50% N", "nominal_atomic_percent": {"Al": 2.03, "Hf": 27.15, "N": 29.74, "O": 29.74, "Sc": 11.35}, "how_its_cells_were_made": "The learned potential PET-MAD-S 1.6 cooled 6 melts of about 98 atoms (starting temperature 4300 to 4400 K) at 95 to 290 K/ps, with its pressure corrected to DFT's, to 45% of their starting temperature, and then to 300 K in a few ps. VASP, in r²SCAN+rVV10 without spin, then relaxed each glass's atoms and volume at 0 K. Springs kept the hot anions from pairing. So fast a quench leaves more disorder than a real glass has, and the composition may really crystallise or unmix.", "cell": "Number 3 of 6. One cell's values scatter about the glass's.", "atoms_in_the_cell": {"Al": 2, "Hf": 26, "N": 29, "O": 28, "Sc": 11}, "structure": {"method": "A learned potential's quench, last relaxed in r²SCAN+rVV10 by our DFT code.", "cubic_cell_side_angstrom": 10.882, "positions_angstrom": {"Al": [[0.71, 2.93, 6.53], [8.92, 6.42, 9.34]], "Hf": [[9.42, 0.41, 5.84], [4.56, 4.4, 6.08], [6.39, 5.29, 3.79], [3.47, 9.74, 3.85], [6.52, 1.39, 4.2], [6.11, 6.7, 0.16], [6.87, 8.93, 4.8], [7.04, 9.94, 7.59], [3.02, 2.38, 9.26], [6.6, 6.74, 7.74], [8.68, 6.72, 2.53], [1.22, 8.42, 9.28], [6.39, 9.35, 1.87], [8.95, 3.48, 3.23], [4.55, 0.72, 6.62], [3.78, 1.28, 1.26], [4.49, 8.84, 8.96], [3.78, 4.92, 2.0], [1.66, 10.47, 6.85], [6.57, 0.94, 9.95], [9.03, 0.44, 2.07], [5.87, 3.91, 9.77], [0.41, 4.48, 9.02], [2.16, 7.3, 6.17], [1.07, 2.96, 0.85], [8.41, 9.28, 10.35]], "N": [[2.25, 8.22, 4.38], [7.72, 7.96, 1.06], [4.82, 6.77, 9.08], [7.11, 3.36, 4.07], [7.54, 10.45, 3.31], [2.85, 10.29, 1.95], [7.26, 5.51, 9.72], [8.64, 6.61, 7.52], [4.81, 2.08, 10.5], [9.44, 1.51, 4.08], [0.23, 10.41, 5.31], [7.2, 10.75, 0.61], [4.81, 2.44, 5.71], [7.56, 7.09, 4.13], [7.9, 4.97, 1.93], [2.11, 4.11, 10.25], [8.27, 0.12, 8.83], [2.72, 8.76, 7.53], [0.15, 7.37, 5.99], [6.4, 0.16, 5.84], [3.09, 0.3, 5.24], [5.23, 8.92, 3.53], [4.27, 4.59, 4.04], [0.29, 9.99, 8.35], [8.54, 9.44, 6.16], [2.89, 2.93, 2.05], [5.34, 10.76, 8.54], [6.98, 8.41, 9.11], [10.1, 5.49, 10.34]], "O": [[5.42, 6.19, 2.16], [1.42, 2.59, 4.95], [2.91, 9.22, 10.12], [2.54, 6.38, 1.56], [9.94, 10.66, 0.12], [5.03, 8.51, 0.39], [4.83, 4.91, 0.2], [9.81, 8.03, 9.49], [10.62, 7.19, 2.58], [8.71, 2.33, 1.5], [3.13, 5.64, 6.76], [5.91, 8.32, 6.63], [9.6, 5.1, 4.13], [1.86, 3.33, 7.8], [2.12, 1.26, 10.76], [2.8, 0.92, 7.89], [10.58, 4.31, 7.02], [1.04, 8.31, 0.46], [1.41, 6.43, 8.76], [10.55, 2.76, 10.02], [4.49, 3.82, 8.3], [4.88, 1.23, 3.0], [7.48, 2.74, 9.89], [10.8, 4.29, 1.73], [10.64, 10.03, 2.68], [10.57, 1.57, 7.12], [0.35, 1.37, 1.89], [6.2, 5.45, 6.08]], "Sc": [[8.79, 3.98, 0.22], [9.69, 5.75, 5.96], [0.24, 8.55, 4.13], [0.55, 6.23, 1.07], [3.41, 2.44, 4.16], [9.8, 8.42, 7.31], [0.62, 0.99, 3.86], [3.09, 8.36, 1.09], [3.24, 5.51, 8.86], [10.16, 0.83, 9.14], [0.9, 10.41, 1.05]]}}, "density": {"method": "The volume that VASP's r²SCAN+rVV10 gave after the learned potential's quench.", "known_error": "It was 4% from the measured density (root mean square) in 45 oxide glasses and dense films.", "g_per_cm3": 7.79}, "thermal_conductivity": {"method": "Calculated by the harmonic theory of Allen and Feldman, in r²SCAN+rVV10 without spin, by our plane-wave PAW DFT code. That relaxed the cell's atoms again at its volume, to 0.003 eV/Å, and found its force constants by perturbation theory, at 500 eV and Γ. They were interpolated to 4×4×4 wavevectors, with the long-ranged forces of the Born charges. A mode's diffusivity sums its couplings to the others by the heat flux, and we gave that sum's delta function a Gaussian's standard deviation of 1.2 meV, which is four spacings of the lower half of the modes. The modes have Bose–Einstein statistics, and the structure is frozen at every temperature. Anharmonicity, the long free paths of sound waves, any electrons' heat and a film's interfaces are left out.", "known_error": "It usually reads low, and it failed its check on films. For about 55 bulk oxide glasses at room temperature, it gave a median 0.8 of the measured value, and 0.65 to 1.1 for eight in ten. About a quarter of those were measured as diffusivities, which we multiplied by our own heat capacities. For 19 oxide and nitride films the median was 0.8 too, but that range was 0.5 to 1.6, and it predicted the changes between one laboratory's films no better than assuming none. In–Zn and In–Ga–Zn oxides read 0.45 to 0.75, and no oxide of Hf or Zr could be checked. Other temperatures are nearly unchecked, and the cold values can be much lower still, as Si₃N₄'s was at 100 K.", "at_300_k_w_per_m_k": 0.774, "along_x_y_and_z_at_300_k_w_per_m_k": [0.725, 0.814, 0.782], "by_temperature_w_per_m_k": {"100 K": 0.385, "150 K": 0.527, "200 K": 0.635, "250 K": 0.716, "300 K": 0.774, "400 K": 0.847, "500 K": 0.889, "600 K": 0.914}}, "dielectric_response": {"method": "Perturbation theory in r²SCAN+rVV10 by our DFT code, on a shifted 2×2×2 mesh, with the ions' part from the harmonic modes at Γ. One soft mode can dominate that part in a cell.", "known_error": "These weren't themselves checked against measurements. In 356 oxide cells both constants were a median 2% above those of a method in VASP, whose static constant erred by about 25% against measured oxides. That one was 1.6 to 1.8 times too high for five of nine films with much La or Zr, and only 0.4 to 0.6 of the four highest measured constants, those of Nb₂O₅, SrTa₂O₆, LaLuO₃ and a bismuth borate.", "electronic_dielectric_constant": 5.64, "static_dielectric_constant": 22.3, "mean_born_charges_e": {"Al": 2.96, "Hf": 4.6, "N": -3.23, "O": -2.62, "Sc": 3.75}}, "notes_on_the_results": {"remarks": ["3 of the 6 melts showed Bragg peaks at first, and ended amorphous only when cooled again, faster."]}, "run_times": ["r²SCAN+rVV10 relaxation, perturbation theory with a field and Allen–Feldman sums in our DFT code (96 atoms): 768 s on 16 vCPUs (AMD EPYC)."]}